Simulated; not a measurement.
{"formula": "Na2RuBr6", "space_group": "P2_1/c", "property": "magnetic ordering temperature, exchange couplings and magnons", "method": {"name": "r²SCAN+rVV10 fit to collinear orders' energies, with a classical Monte Carlo", "program": "The DFT code and UppASD 6.0.2", "known_error": "On insulators in our tests, it came within a quarter of the measured ordering temperature for 8 of 17, and was mostly too high."}, "notes": ["These values belong to the calculated collinear order, which may well not be the real one, and another order would have others.", "The couplings are from the energies of collinear orders, with the relaxed crystal held. 13 runs were made, in cells of up to 36 atoms. The k-meshes have 24 to 40 points.", "The Curie–Weiss temperature is much rougher than an ordering temperature, and can have the wrong sign where couplings compete.", "A coupling's neighbours are the number of such pairs that an atom of its first site has, on average.", "With the same couplings, quantum spins S would have mean-field and Curie–Weiss temperatures (S + 1)/S times as large as these classical ones.", "The remaining notes are on the crystal's structure and ground state.", "Without a U, the gap in r²SCAN+rVV10 of a compound with moments on an open d shell can be several times too narrow.", "r²SCAN+rVV10 can choose the wrong magnetic order, or give one to a crystal that really has none."], "caution": "Some of these results are doubtful; see the notes after them.", "structure": {"cell": {"a": 6.798, "b": 7.11, "c": 11.766, "beta": 122.88}, "sites": [["Na", "4e", 0.3034, 0.0995, 0.7672], ["Ru", "2a", 0, 0, 0], ["Br", "4e", 0.1187, 0.0195, 0.2411], ["Br", "4e", 0.2235, 0.7035, 0.0506], ["Br", "4e", 0.3551, 0.1888, 0.0571]], "relaxed_in": "r²SCAN+rVV10", "starting_structure": "a calculated one from the Alexandria database"}, "values": {"neel_temperature_K": null, "mean_field_temperature_K": null, "curie_weiss_temperature_K": 7.3, "model_keeps_the_order": null, "magnon_bandwidth_meV": null, "mean_spins_with_what_they_induce_μB": {"Ru": 2.0}, "chief_couplings": [{"pair": "Ru–Ru", "distance_Å": 6.8, "neighbours": 2, "spins": "parallel", "J_meV": 1.31}, {"pair": "Ru–Ru", "distance_Å": 6.87, "neighbours": 4, "spins": "half opposed", "J_meV": -0.52}, {"pair": "Ru–Ru", "distance_Å": 7.07, "neighbours": 4, "spins": "half opposed", "J_meV": 0.77}, {"pair": "Ru–Ru", "distance_Å": 7.11, "neighbours": 2, "spins": "opposed", "J_meV": -0.88}]}, "ground_state": {"method": "r²SCAN+rVV10", "program": "dft", "energy_above_hull_meV_per_atom": 0, "magnetic_order": "antiferromagnetic"}, "notes_on_the_results": {"notes": ["They are fitted to E = −Σ J e·e over pairs of unit vectors, so a positive J favours parallel spins. There are 4 couplings, out to 7.1 Å, which take in those of longer bonds. The fit misses the energies by 0.09 meV per spin, where those energies span 6.9 meV per spin. So large a misfit could hide weak couplings that matter, so the results are rough.", "All of one atom's couplings add up to: Ru +4.37 meV. In such a sum each counts as positive where it favours this order. In the model, parallel spins lie 1.2 meV per spin above this order, with the structure held.", "Cooled in UppASD, the model ends in a spiral or canted state, 0.04 meV per spin below this order. That gain is 1.6% of the cooled state's energy. In that state the Ru–Ru pairs at 7.07 Å that are opposed in this order have a mean cosine of +0.14, and the Ru–Ru pairs at 7.07 Å that are parallel in this order have a mean cosine of +0.14. The gain is under twice what the fit misses its own energies by, so it doesn't show which state is really lower.", "In a classical Monte Carlo (UppASD) the cooled state orders at 7.7 K, against 17 K in mean field. Since that state isn't the collinear order that was calculated, neither of its temperatures is given as a value.", "The remaining notes are on the crystal's structure and ground state.", "The ground state leaves out spin–orbit coupling, which is strong on Ru, and can change or remove the moments, and with them the order and any gap."]}, "run_times": {"this_property": ["r²SCAN+rVV10 single point, 13 runs (spin-polarised): from 15 s (18 atoms, 40 k-points) to 79 s (36 atoms, 24 k-points) on 16 vCPUs (Intel Xeon), summing to 8.7 min.", "UppASD, classical Heisenberg Monte Carlo temperature scan with the model's ground state (4 spins and 24 couplings per cell, supercells of some thousands of spins): 25 s on 16 vCPUs (Intel Xeon).", "Together these used 2.4 vCPU-hours."]}}